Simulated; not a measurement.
{"formula": "CsTlNpBr6", "space_group": "P-31c", "property": "Bader charges", "method": {"name": "r²SCAN+U (U = 1 eV on Np), with Bader's analysis of the density", "program": "our DFT code", "known_error": "In our tests on over 100 crystals, our DFT code's and VASP's mean charges of an element differed by 0.01 e in the median, and by about 0.3 e at most, in perchlorates, where our DFT code's match a calculation with all the electrons."}, "notes": ["A Bader charge is not an oxidation state: in a salt it's usually smaller, and in an alloy it also counts how the atoms share the space.", "Our own script averages the atoms' charges, and gives any maximum of the density on a bond between two like atoms of a non-metal or metalloid to those atoms.", "The values leave out spin–orbit coupling.", "The remaining notes are on the crystal's structure and ground state.", "The ground state's moments on neptunium are the spins alone, without the orbital moments that spin–orbit coupling brings. The real moments on neptunium, and their order, may be quite different, or they may vanish.", "r²SCAN+U can choose the wrong magnetic order, or give one to a crystal that really has none."], "caution": "The crystal's structure or ground state is in some doubt; see the notes after the results.", "values": {"mean_charges_e": {"Cs": 0.88, "Tl": 0.76, "Np": 2.18, "Br": -0.64}, "mean_basin_volumes_Å3": {"Cs": 41.2, "Tl": 35.2, "Np": 19.7, "Br": 42.1}}, "structure": {"cell": {"a": 8.544, "c": 11.922}, "sites": [["Cs", "2c", "1/3", "2/3", 0.25], ["Tl", "2b", 0, 0, 0], ["Np", "2d", "2/3", "1/3", 0.25], ["Br", "12i", 0.0764, 0.3927, 0.6159]], "relaxed_in": "r²SCAN+U (U = 1 eV on Np)", "starting_structure": "a calculated one from the Alexandria database"}, "ground_state": {"method": "r²SCAN+U", "program": "our DFT code", "energy_above_hull_meV_per_atom": 55, "magnetic_order": "ferromagnetic", "kind_of_order_is_decided_in_this_method": false}, "notes_on_the_results": {"notes": ["The basins leave out 7% of the cell, where the density is under 0.001 electrons per bohr³.", "The remaining notes are on the crystal's structure and ground state.", "The magnetic order is undecided, since the lowest states are too close to rank with confidence. The spins lie 7.7 Å or more apart and hardly couple, so they would be paramagnetic at all but the lowest temperatures.", "The gap depends on the order: in r²SCAN+U and on the same k-points, another state, with opposed spins and no net moment, has a gap that is 0.05 eV wider."]}, "run_times": {"this_property": ["Our DFT code, r²SCAN+U single point with Bader charges (18 atoms, 96 k-points, spin-polarised): 69 s on 16 vCPUs (Intel Xeon)."]}}